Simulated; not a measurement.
{"formula": "HfMn3Pt12", "space_group": "P4/mmm", "property": "orbital make-up of the electronic states", "method": {"name": "r²SCAN, with Löwdin's projections of the states", "program": "our DFT code", "known_error": "In our tests on 61 crystals, our DFT code and VASP agreed within 0.05 eV on a centre and 1 point on a share nine times in ten, but another choice of orbitals often changes a share by 10 to 60% of itself, and typically moves a centre by 0.1 eV, or by 0.3 for an early metal's d and 0.7 for a metal's p."}, "notes": ["Our DFT code projects the states on free atoms' orbitals, made orthogonal by Löwdin's method, and our own script averages over energy, so counts and shares are approximate.", "A shell's centre is the mean energy of the middle 80% of its filled states, over all its element's atoms, and its marks are the means around their 10% and 90% points. Its count includes its share of the bonds, so a formally empty shell has one too.", "Energies are from the Fermi level, and states are counted down to −12 eV, or −17 for Hf 5d. A shell may have gaps between its marks, so its centre is a mean and needn't be a level. Weight in a distant band can pull a mark far out, and the centre too.", "Densities of states are of both spins, and are converged to about 5%, except beside narrow peaks and in dips. Those at the Fermi level are averaged over about 0.1 eV, so beside a steep edge they take in its tail.", "The rest of the states lies in shells that aren't named, such as most elements' outer s, or in no orbital, as between the atoms. Most metals' empty p shells aren't projected on, so their neighbours' counts and shares take in part of that weight.", "These states are calculated without spin–orbit coupling, which would split Hf 5d and Pt 5d.", "The remaining notes are on the crystal's structure and ground state.", "r²SCAN can give a metal moments that are too large, or that the real one lacks, and can choose the wrong order."], "values": {"filled_shells": {"Hf 5d": {"electrons_per_atom": 2.9, "centre_eV": -3.91, "lower_mark_eV": -6.5, "upper_mark_eV": -1.0}, "Mn 3d": {"electrons_per_atom": 5.5, "centre_eV": -2.88, "lower_mark_eV": -5.2, "upper_mark_eV": -0.9}, "Pt 5d": {"electrons_per_atom": 9.0, "centre_eV": -3.49, "lower_mark_eV": -5.9, "upper_mark_eV": -1.0}}, "states_at_the_fermi_level_per_eV_per_atom": 0.69, "mean_states_per_eV_per_atom_in_ranges_from_the_fermi_level": {"−1.5 to 0 eV": 0.96, "−0.3 to 0 eV": 0.69, "0 to 0.3 eV": 0.59, "0 to 1.5 eV": 0.27}, "shares_at_the_fermi_level_percent": {"Pt 5d": 82, "Mn 3d": 5, "Hf 5d": 2, "the rest": 11}, "states_at_the_fermi_level_per_eV_per_atom_of_its_element": {"Hf 5d": 0.21, "Mn 3d": 0.19, "Pt 5d": 0.75}}, "structure": {"cell": {"a": 3.941, "c": 15.708}, "sites": [["Hf", "1a", 0, 0, 0], ["Mn", "1b", 0, 0, 0.5], ["Mn", "2g", 0, 0, 0.255], ["Pt", "1c", 0.5, 0.5, 0], ["Pt", "1d", 0.5, 0.5, 0.5], ["Pt", "2h", 0.5, 0.5, 0.2525], ["Pt", "4i", 0, 0.5, 0.1281], ["Pt", "4i", 0, 0.5, 0.3768]], "relaxed_in": "r²SCAN", "starting_structure": "a calculated one from the Alexandria database"}, "ground_state": {"method": "r²SCAN", "program": "our DFT code", "energy_above_hull_meV_per_atom": 4, "magnetic_order": "ferromagnetic"}, "notes_on_the_results": {"notes": ["Within 1.5 eV of the Fermi level the density of states, per eV and atom and averaged over about 0.1 eV, is highest (1.32) at −0.90 eV. Within 1.5 eV of the Fermi level it is lowest (0.090) at +1.20 eV."]}, "run_times": {"this_property": ["Our DFT code, r²SCAN single point with density of states (16 atoms, 243 k-points, 1,445-point k-mesh for the density of states, spin-polarised): 74 s on 16 vCPUs (AMD EPYC)."]}}